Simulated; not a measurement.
{"formula": "Ca2AlTaO6", "space_group": "I4/m", "property": "band gap", "method": {"name": "HSE06, without phonons or spin–orbit coupling, but for the values that name the coupling", "program": "dft"}, "notes": ["HSE06's band edges were sought on its k-mesh, at points where the ground state's bands lie at or near their edges, and where its own levels pointed to a narrower gap. So a place that symmetry doesn't fix is usually taken from those bands, and is only rough.", "The change that spin–orbit coupling makes to the gap is from HSE06 made self-consistent with it.", "Coordinates of k are in the reciprocal axes of the conventional cell."], "values": {"band_gap_eV": 5.61, "gap_type": "indirect", "valence_top_at": "near k = (0.3, 0.29, 0)", "conduction_bottom_at": "Γ", "least_direct_gap_eV": 5.65, "least_direct_gap_at": "Γ", "band_gap_with_spin_orbit_eV": 5.52, "least_direct_gap_with_spin_orbit_eV": 5.56}, "structure": {"cell": {"a": 5.36, "c": 7.723}, "sites": [["Ca", "4d", 0, 0.5, 0.25], ["Al", "2a", 0, 0, 0], ["Ta", "2b", 0, 0, 0.5], ["O", "4e", 0, 0, 0.2448], ["O", "8h", 0.1916, 0.2986, 0]], "relaxed_in": "r²SCAN", "starting_structure": "a calculated one, made by putting other elements into a structure from the Materials Project or the Crystallography Open Database and relaxing it with the learned potential PET-OMat"}, "ground_state": {"method": "r²SCAN", "program": "dft", "energy_above_hull_meV_per_atom": 15, "band_gap_eV": 4.53, "band_gap_with_spin_orbit_eV": 4.43, "magnetic_order": "none"}, "notes_on_the_results": {"notes": ["The remaining notes are on the crystal's structure and ground state.", "The crystal lies 15 meV per atom above another structure of this formula, one from OQMD in space group P2_1/c."], "on_the_method": {"known_error": "In our tests on 35 oxides of early transition metals to which it gave over 4 eV, HSE06's gap was always wider than the measured one, mostly an edge of absorption, by 1.0 eV on average."}}, "run_times": {"this_property": ["HSE06 single point with band energies, 2 runs (10 atoms, bands at 1 k-point): 5 s (3×3×3 k-mesh) and 7 s (4×4×4 k-mesh) on 16 vCPUs.", "HSE06+SOC single point with band energies (10 atoms, 3×3×3 k-mesh, bands at 1 k-point): 20 s on 16 vCPUs (AMD EPYC).", "Together these used 8.5 vCPU-minutes."]}}